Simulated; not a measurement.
{"formula": "CsNbB2O6", "space_group": "Pmn2_1", "property": "relaxed structure and ground state", "method": {"name": "LDA", "program": "dft", "in_general": "The crystal is relaxed with density functional theory in a plane-wave PAW code, using LDA, the local density approximation, with spin. DFT starts from a learned potential's guess (PET-MAD or PET-OMat) where that lies near the starting structure, and from the starting structure too where the guess goes far. A few collinear magnetic orders are tried wherever a moment survives, and the relaxation keeps the starting symmetry unless such an order lowers it. All this is at 0 K, for perfectly ordered crystals, without zero-point energy, spin–orbit coupling, a Hubbard U or long-range dispersion forces.", "caveats": ["Its PAW files were made for PBE, and in tests two programs' LDA formation energies typically differed by 0.01 eV per atom, and by 0.02 in oxides."]}, "structure": {"cell": {"a": 7.502, "b": 3.906, "c": 9.605}, "sites": [["Cs", "2a", 0, 0.0424, 0], ["Nb", "2a", 0, 0.3652, 0.3917], ["B", "4b", 0.1638, 0.5148, 0.68], ["O", "2a", 0, 0.5439, 0.7467], ["O", "2a", 0, 0.902, 0.3912], ["O", "4b", 0.1777, 0.4168, 0.546], ["O", "4b", 0.1906, 0.4048, 0.2556]], "relaxed_in": "LDA", "starting_structure": "a measured one from the Crystallography Open Database", "before_relaxation": {"space_group": "Pmn2_1", "cell": {"a": 7.527, "b": 3.988, "c": 9.717}, "sites": [["Cs", "2a", 0, 0.073, 0], ["Nb", "2a", 0, 0.3852, 0.3913], ["B", "4b", 0.1633, 0.509, 0.6784], ["O", "2a", 0, 0.535, 0.7453], ["O", "2a", 0, 0.94, 0.3904], ["O", "4b", 0.1782, 0.446, 0.5432], ["O", "4b", 0.1902, 0.437, 0.2677]]}}, "values": {"volume_Å3_per_atom": 14.07, "density_g_per_cm3": 4.05, "formation_energy_eV_per_atom": -2.802, "band_gap_eV": 3.14, "least_direct_gap_eV": 3.33, "magnetic_order": "none"}, "measured": ["Measured at an unlisted temperature: a = 7.527 Å, b = 3.988 Å and c = 9.717 Å (Akella and Keszler, Journal of Solid State Chemistry, 1995; COD 1510644). The relaxed volume is 3.5% smaller. In the measured cell, the relaxed fractional coordinates put every atom within 0.17 Å of its measured place."], "notes_on_the_results": {"notes": ["Relaxed CsNbB₂O₆: space group Pmn2_1, 20 atoms in the primitive cell, 14.07 Å³ per atom, 4.05 g/cm³", "Neighbours: Cs has 8 O at 3.04 to 3.24 Å [5 more O at 3.73 to 3.80 Å]. Nb has 6 O at 1.81 to 2.10 Å [NbO₆ octahedron, uneven bonds, angles 83 to 96°]. B has 3 O (2 at 1.35 and 1 at 1.39 Å). O1 has 2 B at 1.39 Å (124° apart) and 2 Cs at 3.12 Å. O2 has 2 Nb at 1.81 and 2.10 Å (180° apart). O3 has 1 B at 1.35 Å, 1 Nb at 2.00 Å (B–O–Nb 133°) and 2 Cs at 3.04 and 3.24 Å. O4 has 1 B at 1.35 Å, 1 Nb at 1.94 Å (B–O–Nb 168°) and 1 Cs at 3.17 Å. The shortest Cs–B distance is 3.51 Å, Cs–Cs 3.91 Å, Nb–Nb 3.91 Å and Cs–Nb 3.97 Å.", "DFT ends in this structure both from the starting structure and from a learned potential's guess.", "Formation energy: −2.802 eV per atom, from bcc Cs (space group Im-3m), bcc Nb (space group Im-3m), α-rhombohedral B (space group R-3m) and O₂ molecules.", "Magnetism: no moments survive from a start with parallel spins.", "Band gap (LDA): 3.14 eV, indirect, from the zone-boundary point k = (0, 0.5, 0) to Γ. The least direct gap is 3.33 eV, at Γ. Here k is in the reciprocal axes of the conventional cell."]}, "run_times": {"this_calculation": ["LDA single point, 3 runs (20 atoms): from 18 s (36 k-points, spin-polarised) to 25 s (144 k-points) on 4 vCPUs (AMD EPYC), summing to 62 s.", "LDA relaxation, 2 runs (20 atoms): 25 s (24 k-points, 8 steps) and 32 s (36 k-points, 7 steps) on 4 vCPUs.", "LDA single point with band energies, 2 runs (20 atoms, 36 k-points): 23 s (bands at 22 k-points) and 31 s (bands at 64 k-points) on 4 vCPUs (AMD EPYC).", "Together these used 12 vCPU-minutes."]}}